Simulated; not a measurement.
{"formula": "Tl2InCrBr6", "space_group": "P2_1/c", "property": "Bader charges", "method": {"name": "r²SCAN+U+rVV10 (U = 1 eV on Cr), with Bader's analysis of the density", "program": "our DFT code", "known_error": "In our tests on over 100 crystals, our DFT code's and VASP's mean charges of an element differed by 0.01 e in the median, and by about 0.3 e at most, in perchlorates, where our DFT code's match a calculation with all the electrons."}, "notes": ["A Bader charge is not an oxidation state: in a salt it's usually smaller, and in an alloy it also counts how the atoms share the space.", "Our own script averages the atoms' charges, and gives any maximum of the density on a bond between two like atoms of a non-metal or metalloid to those atoms.", "The values leave out spin–orbit coupling.", "The remaining notes are on the crystal's structure and ground state.", "In our tests on five chlorides and bromides, the gap in r²SCAN with a U was up to 1.5 eV too narrow.", "r²SCAN+U+rVV10 can choose the wrong magnetic order, or give one to a crystal that really has none."], "structure": {"cell": {"a": 7.125, "b": 8.075, "c": 12.756, "beta": 122.26}, "sites": [["Tl", "4e", 0.2112, 0.089, 0.7534], ["In", "2a", 0, 0, 0], ["Cr", "2d", 0.5, 0, 0.5], ["Br", "4e", 0.1613, 0.1598, 0.4611], ["Br", "4e", 0.2955, 0.7247, 0.4558], ["Br", "4e", 0.3685, 0.0213, 0.2721]], "relaxed_in": "r²SCAN+U+rVV10 (U = 1 eV on Cr)", "starting_structure": "a calculated one from the Alexandria database"}, "values": {"mean_charges_e": {"Tl": 0.71, "In": 0.83, "Cr": 1.45, "Br": -0.62}, "mean_basin_volumes_Å3": {"Tl": 31.5, "In": 26.0, "Cr": 10.5, "Br": 35.1}}, "ground_state": {"method": "r²SCAN+U+rVV10", "program": "our DFT code", "energy_above_hull_meV_per_atom": 49, "magnetic_order": "antiferromagnetic"}, "run_times": {"this_property": ["Our DFT code, r²SCAN+U+rVV10 single point with Bader charges (40 atoms, 36 k-points, spin-polarised): 3.4 min on 16 vCPUs (Intel Xeon)."]}}